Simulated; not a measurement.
{"formula": "NaAc2OsO6", "space_group": "P2_1/c", "property": "magnetic ordering temperature, exchange couplings and magnons", "method": {"name": "r²SCAN fit to collinear orders' energies, with a classical Monte Carlo", "program": "The DFT code and UppASD 6.0.2", "known_error": "On insulators in our tests, it came within a quarter of the measured ordering temperature for 8 of 17, and was mostly too high."}, "notes": ["These values belong to the calculated collinear order, which may well not be the real one, and another order would have others.", "The couplings are from the energies of collinear orders, with the relaxed crystal held. 17 runs were made, in cells of up to 40 atoms. The k-meshes have 16 to 36 points.", "The model leaves out anisotropy, which can hold a collinear order against a small gain.", "The Curie–Weiss temperature is much rougher than an ordering temperature, and can have the wrong sign where couplings compete.", "A coupling's neighbours are the number of such pairs that an atom of its first site has, on average.", "With the same couplings, quantum spins S would have mean-field and Curie–Weiss temperatures (S + 1)/S times as large as these classical ones.", "The values leave out spin–orbit coupling.", "The remaining notes are on the crystal's structure and ground state.", "With spin–orbit coupling a gap in r²SCAN is usually too narrow, so it needn't be nearer the real one than the gap without.", "The magnetic orders were compared without spin–orbit coupling, which is strong on Os, and can change which is lowest.", "r²SCAN can choose the wrong magnetic order, or give one to a crystal that really has none."], "caution": "Some of these results are doubtful; see the notes after them.", "values": {"neel_temperature_K": null, "mean_field_temperature_K": null, "curie_weiss_temperature_K": -95, "model_keeps_the_order": false, "magnon_bandwidth_meV": null, "mean_spins_with_what_they_induce_μB": {"Os": 3.0}, "chief_couplings": [{"pair": "Os–Os", "distance_Å": 5.77, "neighbours": 2, "spins": "opposed", "J_meV": -1.03}, {"pair": "Os–Os", "distance_Å": 5.83, "neighbours": 4, "spins": "half opposed", "J_meV": -2.63}, {"pair": "Os–Os", "distance_Å": 5.83, "neighbours": 4, "spins": "half opposed", "J_meV": -1.33}, {"pair": "Os–Os", "distance_Å": 5.95, "neighbours": 2, "spins": "opposed", "J_meV": -3.31}, {"pair": "Os–Os", "distance_Å": 8.29, "neighbours": 2, "spins": "parallel", "J_meV": -0.1}]}, "structure": {"cell": {"a": 5.771, "b": 5.951, "c": 10.022, "beta": 125.08}, "sites": [["Na", "2a", 0, 0, 0], ["Ac", "4e", 0.2387, 0.0514, 0.749], ["Os", "2d", 0.5, 0, 0.5], ["O", "4e", 0.1818, 0.1857, 0.4585], ["O", "4e", 0.2692, 0.7266, 0.4512], ["O", "4e", 0.3538, 0.0276, 0.2685]], "relaxed_in": "r²SCAN", "starting_structure": "a calculated one from the Alexandria database"}, "ground_state": {"method": "r²SCAN", "program": "dft", "energy_above_hull_meV_per_atom": 0, "magnetic_order": "antiferromagnetic"}, "notes_on_the_results": {"notes": ["They are fitted to E = −Σ J e·e over pairs of unit vectors, so a positive J favours parallel spins. There are 6 couplings, out to 8.3 Å, which take in those of longer bonds. Of the couplings, 1 is too small to tell from none, and taken as none. The fit has no separate term for one bond within that reach, at 8.29 Å, so its coupling is either missing or taken in by others. The fit misses the energies by 0.08 meV per spin, where those energies span 17 meV per spin.", "All of one atom's couplings add up to: Os +8.47 meV. In such a sum each counts as positive where it favours this order. In the model, parallel spins lie 17 meV per spin above this order, with the structure held.", "Cooled in UppASD, the model ends in a spiral or canted state, 0.43 meV per spin below this order. That gain is 9.2% of the cooled state's energy. In that state the Os–Os pairs at 5.83 Å that are parallel in this order have a mean cosine of −0.59, and the Os–Os pairs at 5.95 Å that are opposed in this order have a mean cosine of −0.27.", "In a classical Monte Carlo (UppASD) the cooled state orders at 12 K, against 36 K in mean field. Since that state isn't the collinear order that was calculated, neither of its temperatures is given as a value.", "The remaining notes are on the crystal's structure and ground state.", "The ground state's band edges weren't searched for again with spin–orbit coupling, so its gap with that may be too wide.", "Without a U, the gap in r²SCAN of a compound with moments on an open d shell can be several times too narrow."]}, "run_times": {"this_property": ["r²SCAN single point, 16 runs (spin-polarised): from 21 s to 85 s (both of those: 40 atoms, 16 k-points) on 16 vCPUs, summing to 11 min.", "r²SCAN single point (20 atoms, 36 k-points, spin-polarised): 76 s on 4 vCPUs (Intel Xeon).", "UppASD, classical Heisenberg Monte Carlo temperature scan with the model's ground state (4 spins and 28 couplings per cell, supercells of some thousands of spins): 17 s on 16 vCPUs (AMD EPYC).", "Together these used 3.0 vCPU-hours."]}}